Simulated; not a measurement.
{"formula": "Ba2Ga3Si2", "space_group": "C2/m", "property": "relaxed structure and formation energy", "method": {"name": "r²SCAN", "program": "dft", "known_error": "On alloys and other crystals with few anions or none in our tests, it missed measured formation enthalpies by 0.05 eV per atom and volumes by 1.5% on average. Its competing phases and elements may have used any of our builds. Put on one zero, their energies agreed within 0.13 meV per atom in nine of ten, but about one magnetic run in fifty ended in another state."}, "notes": ["A learned potential took the relaxation's first steps, and DFT finished it. No distortion of lower symmetry was looked for, except any that an order of spins or orbitals brings, so the crystal may be unstable against one.", "The hull is built from a list of measured and predicted phases of these elements, in the same method. Most of those were relaxed by a learned potential and then loosely by DFT, which in a few left the potential's cell as it was.", "The states at the Fermi level are averaged over about 0.1 eV.", "A label such as Ga1 counts that element's sites, in the structure's order.", "The formation energy is relative to bcc Ba, α-Ga and diamond Si.", "Our list of phases has no other structure of this formula, so none was compared."], "values": {"formation_energy_eV_per_atom": -0.415, "energy_above_hull_meV_per_atom": 102, "cohesive_energy_eV_per_atom": 3.55, "band_gap_eV": 0.0, "states_at_fermi_level_per_eV_per_atom": 0.42, "unenhanced_sommerfeld_coefficient_mJ_per_K2_per_mol_of_atoms": 0.99, "density_g_per_cm3": 4.98, "volume_Å3_per_atom": 25.73, "magnetic_order": "none", "dimensions_of_bonding": 3, "is_polar": false, "nearest_neighbours_Å": {"Si–Si": 2.39, "Ga–Si": 2.55, "Ba–Si": 3.35}, "neighbours": {"Ba": "5 Si (2 at 3.35, 2 at 3.52 and 1 at 3.69 Å) and 7 Ga at 3.41 to 3.74 Å", "Ga1": "2 Si at 2.55 Å, 4 Ga at 2.78 Å and 4 Ba at 3.71 Å", "Ga2": "2 Si at 2.58 Å, 2 Ga at 2.78 Å and 4 Ba (1 at 3.41, 2 at 3.43 and 1 at 3.57 Å)", "Si": "1 Si at 2.39 Å, 3 Ga (1 at 2.55 and 2 at 2.58 Å) and 5 Ba (2 at 3.35, 2 at 3.52 and 1 at 3.69 Å)"}, "lowest_mixture_of_other_formulas": [{"formula": "BaGaSi", "space_group": "P-6m2", "share_of_atoms": 0.714, "formation_energy_eV_per_atom": -0.555, "structure_is_from": "the Materials Project"}, {"formula": "BaGa4", "space_group": "I4/mmm", "share_of_atoms": 0.238, "formation_energy_eV_per_atom": -0.509, "structure_is_from": "the Materials Project"}, {"formula": "Si", "share_of_atoms": 0.048}], "energy_above_that_mixture_meV_per_atom": 102}, "structure": {"cell": {"a": 12.765, "b": 4.169, "c": 6.85, "beta": 98.89}, "sites": [["Ba", "4i", 0.331, 0, 0.2741], ["Ga", "2a", 0, 0, 0], ["Ga", "4i", 0.3849, 0, 0.8017], ["Si", "4i", 0.0552, 0, 0.3738]], "relaxed_in": "r²SCAN", "before_relaxation": {"source": "a calculated one from the Alexandria database", "space_group": "C2/m", "cell": {"a": 12.704, "b": 4.26, "c": 6.886, "beta": 98.86}, "sites": [["Ba", "4i", 0.3329, 0, 0.2749], ["Ga", "2a", 0, 0, 0], ["Ga", "4i", 0.383, 0, 0.8008], ["Si", "4i", 0.057, 0, 0.3757]]}}, "notes_on_the_results": {"notes": ["No moments survive from a start with parallel spins."]}, "run_times": {"relaxation_and_ground_state": ["The learned potential PET-MAD, first guess at the structure, which DFT may not use (7 atoms): 13 s on 4 vCPUs (AMD EPYC).", "r²SCAN single point, 3 runs (7 atoms): from 12 s (60 k-points, spin-polarised) to 26 s (200 k-points, spin-polarised, light settings) on 4 vCPUs (Intel Xeon), summing to 51 s.", "r²SCAN single point (7 atoms, 560 k-points): 6 s on 16 vCPUs (AMD EPYC).", "r²SCAN relaxation, 2 runs (7 atoms): 7 s (216 k-points, 6 steps) and 13 s (560 k-points, 5 steps) on 16 vCPUs (AMD EPYC).", "r²SCAN single point with band energies (7 atoms, 270 k-points, bands at 348 k-points): 10 s on 16 vCPUs (AMD EPYC).", "Together these used 14 vCPU-minutes."]}}